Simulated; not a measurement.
{"material": "amorphous SiO₂/largely crystalline HfO₂ with an oxide layer of 75% Ga and 25% Nb", "family": "dipole layers between amorphous silica and largely crystalline hafnia", "design": {"dopant": "Nb", "codopant": "Ga", "share": 75}, "added_cations_1e14_per_cm2": {"Ga": 5.44, "Nb": 1.81}, "method": "Learned potentials made this structure. NEP89 quenched the two films, and PET-MAD relaxed them, and then, with every mass set to 25 u, melted the middle of the stack at 5000 K, held it at 3200 K for 4.5 ps, cooled it to 1400 K in 9 ps and then to 100 K, and relaxed it. r²SCAN at 500 eV (PAW, Γ point, dipole correction) then relaxed it for up to 12 steps, towards 0.12 eV/Å. Atoms tagged 0 stayed where the potentials put them, and those tagged 2 moved as one body. The undoped stacks' and crystalline oxides' values were calculated beforehand in the DFT code, with the same PAW files. A threshold shift is the vacuum step of a blank, which is the same stack with a layer of HfO₂, less this stack's.", "check_against_measurements": "This method missed its check: for six elements, differences between mean shifts were 0.32 V off, where 0.25 was allowed and predicting no change gives 0.44. That supports a large change's direction, and not its size. The other quantities are unchecked. No measured shift was compared for Ga. No measured shift was compared for Nb.", "limits": "There is no silicon channel, gate metal or fixed charge, and the layer was put at the interface by hand. The potentials have no explicit long-range electrostatics. PET-MAD's energies favour large dipoles more than r²SCAN's do, so it probably exaggerates differences between layers. The slab's free faces can set its gap. The melt's height is fixed by an assumed volume for each oxide, which the added thickness mostly repeats.", "note": "This is one small glass. Its step scatters from glass to glass by 0.6 to 1.2 V, depending on the layer, so only the mean of many is a prediction. A state's shares are as the DFT code divides it among the atoms, and another division would give other shares.", "zero_of_the_shifts": "The blank only adds HfO₂ to HfO₂, which should shift nothing, yet its vacuum step lies 0.26 ± 0.05 V from that of the stack with no layer, for an unknown cause. So the zero of these shifts is unsure by about that much, and those from the blank were mostly more negative than the measured ones.", "threshold_shift_of_all_cells_V": {"mean": 0.107, "standard_error": 0.062, "cells": 126, "mean_from_the_stack_with_no_layer": 0.369}, "r2SCAN": {"vacuum_step_hafnia_less_silica_eV": -0.5, "slab_gap_eV": 2.369, "highest_filled_state_shares": {"O": 0.94, "Si": 0.0, "Hf": 0.06, "Ga": 0.0, "Nb": 0.0}, "lowest_empty_state_shares": {"O": 0.32, "Si": 0.03, "Hf": 0.0, "Ga": 0.01, "Nb": 0.64}, "threshold_shift_V": 0.046, "largest_force_left_eV_per_angstrom": 0.112, "dopants": {"Ga": {"effective_coordination_number": 4.11, "oxygen_bond_angstrom": 1.865, "share_of_its_oxygens_on_Si": 0.54, "share_of_its_oxygens_on_Hf": 0.46}, "Nb": {"effective_coordination_number": 4.03, "oxygen_bond_angstrom": 1.878, "share_of_its_oxygens_on_Si": 0.67, "share_of_its_oxygens_on_Hf": 0.33}}, "Si_O_Si_bridges": 39, "oxygens_on_one_Si": 19, "O_O_bonds": 0}, "structure_from_the_learned_potentials": {"cell_angstrom": [10.5, 10.5, 29.0], "elements": "O O Si Si Si O O O Si O O Si O O Si O Si O Si Si O O O O O Si O Si O O O O Si O Si Si O O Si O O O O Si O O O O O O Si O O Si O O O O O O Si O Si O Si Si O O O Si Si O O O O O O O Hf O O Hf O Hf O Hf Hf O Hf O Hf Hf O O Hf O O O Hf O O O O O O Hf O O Hf O O Hf O O Hf O Hf O Hf O Hf Hf Hf O Hf O Hf O O O Hf O O O O O O O O O Hf O O Hf O O Ga O Nb Ga Ga O Ga O Nb Ga Ga O O O O O O O O O", "tags": "1110001110011001101110100001111000000010001001111010111100111110101110002211112111212211122112112221222112211121111121111221221112121211221111121111111111111111111111", "positions_angstrom": [[5.153, 9.884, 11.248], [9.828, 0.44, 10.757], [0.855, 6.321, 11.134], [5.177, 0.056, 6.877], [10.236, 8.836, 7.262], [8.065, 0.122, 8.576], [0.163, 4.81, 11.523], [1.862, 10.372, 10.334], [5.294, 2.373, 14.356], [1.141, 4.42, 7.656], [4.697, 5.555, 5.696], [10.486, 2.163, 14.552], [7.77, 4.775, 13.663], [2.021, 5.082, 5.291], [1.091, 3.98, 6.09], [2.135, 6.625, 12.066], [5.372, 9.252, 12.738], [6.965, 6.523, 6.839], [9.033, 9.968, 9.702], [4.738, 4.79, 9.474], [1.256, 6.284, 9.566], [5.476, 10.496, 8.44], [8.2, 6.722, 9.275], [4.266, 1.364, 6.477], [8.49, 2.088, 6.847], [3.159, 6.142, 5.822], [2.283, 10.496, 5.506], [5.29, 0.448, 10.011], [7.918, 3.347, 11.229], [1.547, 2.52, 10.102], [4.597, 6.158, 10.324], [9.384, 10.019, 6.466], [2.674, 8.983, 6.02], [4.204, 9.258, 6.597], [2.622, 1.268, 6.49], [8.585, 3.684, 6.503], [8.774, 4.814, 7.683], [2.877, 6.382, 7.409], [2.415, 1.21, 9.597], [6.706, 0.15, 6.27], [2.934, 7.616, 5.138], [1.292, 8.655, 6.851], [0.64, 9.408, 12.527], [8.154, 0.487, 6.998], [1.854, 2.555, 5.911], [8.171, 8.916, 10.606], [3.172, 4.449, 9.139], [5.853, 2.539, 12.856], [5.367, 3.724, 10.517], [9.471, 7.399, 7.07], [6.42, 2.796, 11.319], [7.084, 4.106, 5.912], [7.827, 6.319, 11.814], [0.76, 0.111, 11.478], [6.493, 1.392, 10.507], [4.503, 3.652, 15.07], [10.009, 3.853, 5.657], [5.543, 4.683, 8.06], [6.23, 9.999, 13.957], [10.082, 7.288, 11.196], [8.519, 7.333, 10.732], [2.871, 4.027, 12.265], [10.285, 9.533, 13.917], [2.164, 1.002, 8.049], [6.656, 6.352, 13.05], [2.068, 5.464, 8.472], [1.388, 1.344, 12.363], [3.949, 1.376, 9.993], [10.202, 3.059, 13.172], [8.352, 6.4, 7.702], [6.032, 5.204, 6.586], [10.206, 9.215, 8.843], [9.317, 3.381, 22.218], [1.811, 10.242, 21.599], [10.085, 1.803, 20.444], [7.378, 9.654, 19.772], [4.802, 10.284, 18.105], [10.372, 8.621, 19.411], [3.254, 8.642, 22.047], [5.039, 5.499, 17.063], [6.421, 2.152, 15.59], [8.544, 9.091, 18.303], [9.896, 8.726, 23.862], [5.854, 3.722, 20.934], [1.842, 1.647, 23.524], [3.023, 1.605, 21.861], [5.486, 0.152, 16.186], [4.737, 5.66, 20.883], [1.262, 5.797, 16.488], [4.071, 3.424, 22.013], [8.628, 1.463, 22.013], [0.561, 0.086, 19.849], [7.832, 6.986, 18.6], [6.752, 4.798, 22.758], [5.902, 10.372, 20.983], [10.29, 5.601, 15.205], [9.708, 7.076, 21.976], [7.154, 7.788, 23.789], [5.879, 6.662, 22.837], [2.189, 10.34, 18.587], [9.822, 10.217, 21.722], [1.446, 3.598, 21.724], [1.923, 8.693, 23.677], [6.848, 2.01, 21.245], [4.59, 1.37, 20.249], [0.568, 6.968, 23.437], [1.665, 6.857, 21.739], [2.102, 1.938, 19.857], [4.058, 5.709, 18.93], [2.281, 5.109, 19.86], [1.834, 5.073, 23.747], [5.708, 3.603, 17.046], [9.911, 3.366, 18.26], [2.23, 4.198, 17.023], [8.676, 1.812, 17.285], [5.026, 7.489, 18.535], [8.662, 5.285, 21.978], [7.606, 4.558, 20.243], [0.7, 3.454, 19.803], [10.444, 6.099, 18.005], [0.954, 6.88, 19.681], [2.965, 5.218, 22.038], [0.454, 3.43, 23.418], [7.59, 5.166, 16.708], [8.324, 8.585, 22.384], [9.838, 1.465, 23.706], [3.447, 8.767, 18.198], [10.11, 5.216, 20.272], [7.35, 3.05, 18.06], [7.321, 10.378, 22.382], [6.484, 7.02, 17.08], [9.858, 5.256, 23.759], [9.761, 0.326, 18.215], [5.338, 8.433, 21.6], [7.417, 6.951, 21.481], [2.811, 8.176, 20.08], [3.884, 6.809, 23.099], [4.25, 0.066, 22.285], [4.108, 2.124, 17.199], [5.034, 3.906, 19.026], [8.637, 5.023, 18.595], [8.246, 8.238, 16.491], [5.787, 8.652, 16.085], [0.63, 10.315, 23.312], [3.843, 8.915, 13.305], [1.521, 2.457, 14.911], [8.518, 5.543, 15.141], [10.192, 0.577, 14.373], [1.363, 3.17, 11.859], [2.952, 2.922, 15.877], [3.815, 5.765, 11.953], [2.643, 6.655, 15.152], [8.924, 4.272, 12.354], [4.313, 1.12, 14.702], [2.647, 8.398, 14.668], [3.564, 1.221, 18.74], [7.427, 8.741, 14.833], [9.4, 2.605, 15.65], [7.422, 0.203, 17.035], [7.133, 6.852, 14.625], [3.252, 9.265, 16.156], [5.26, 5.542, 13.027], [0.803, 8.747, 14.927], [8.872, 8.87, 13.75], [6.139, 7.868, 12.56], [2.349, 6.958, 17.95]]}, "structure_after_r2SCAN": {"cell_angstrom": [10.5, 10.5, 29.0], "elements": "O O Si Si Si O O O Si O O Si O O Si O Si O Si Si O O O O O Si O Si O O O O Si O Si Si O O Si O O O O Si O O O O O O Si O O Si O O O O O O Si O Si O Si Si O O O Si Si O O O O O O O Hf O O Hf O Hf O Hf Hf O Hf O Hf Hf O O Hf O O O Hf O O O O O O Hf O O Hf O O Hf O O Hf O Hf O Hf O Hf Hf Hf O Hf O Hf O O O Hf O O O O O O O O O Hf O O Hf O O Ga O Nb Ga Ga O Ga O Nb Ga Ga O O O O O O O O O", "tags": "1110001110011001101110100001111000000010001001111010111100111110101110002211112111212211122112112221222112211121111121111221221112121211221111121111111111111111111111", "positions_angstrom": [[5.021, 9.919, 11.034], [9.834, 0.307, 10.874], [0.77, 6.427, 11.069], [5.177, 0.056, 6.877], [10.236, 8.836, 7.262], [8.065, 0.122, 8.576], [0.036, 4.961, 11.485], [1.886, 10.445, 10.443], [5.0, 2.718, 14.239], [1.141, 4.42, 7.656], [4.697, 5.555, 5.696], [10.209, 2.346, 14.51], [7.469, 4.927, 13.599], [2.021, 5.082, 5.291], [1.091, 3.98, 6.09], [2.045, 6.785, 11.978], [5.294, 9.327, 12.504], [6.965, 6.523, 6.839], [9.031, 9.962, 9.708], [4.694, 4.846, 9.439], [1.209, 6.302, 9.517], [5.476, 10.496, 8.44], [8.19, 6.719, 9.268], [4.266, 1.364, 6.477], [8.49, 2.088, 6.847], [3.159, 6.142, 5.822], [2.283, 10.496, 5.506], [5.238, 0.567, 9.94], [7.864, 3.439, 11.216], [1.42, 2.534, 10.069], [4.477, 6.246, 10.214], [9.384, 10.019, 6.466], [2.674, 8.983, 6.02], [4.204, 9.258, 6.597], [2.622, 1.268, 6.49], [8.585, 3.684, 6.503], [8.774, 4.814, 7.683], [2.877, 6.382, 7.409], [2.367, 1.266, 9.602], [6.706, 0.15, 6.27], [2.934, 7.616, 5.138], [1.292, 8.655, 6.851], [0.815, 9.554, 12.838], [8.154, 0.487, 6.998], [1.854, 2.555, 5.911], [8.064, 8.951, 10.536], [3.143, 4.428, 9.126], [5.721, 2.753, 12.802], [5.334, 3.835, 10.496], [9.471, 7.399, 7.07], [6.362, 2.902, 11.301], [7.084, 4.106, 5.912], [7.804, 6.39, 11.794], [0.788, 0.162, 11.599], [6.428, 1.486, 10.503], [4.1, 3.973, 14.836], [10.009, 3.853, 5.657], [5.543, 4.683, 8.06], [6.186, 10.161, 13.593], [10.046, 7.458, 11.134], [8.471, 7.399, 10.696], [2.681, 4.16, 12.158], [10.116, 9.65, 14.062], [2.164, 1.002, 8.049], [6.499, 6.456, 12.936], [2.068, 5.464, 8.472], [1.276, 1.484, 12.414], [3.91, 1.514, 9.915], [10.011, 3.179, 13.074], [8.352, 6.4, 7.702], [6.032, 5.204, 6.586], [10.206, 9.215, 8.843], [8.852, 4.004, 21.995], [1.346, 10.865, 21.377], [9.613, 2.422, 20.233], [6.938, 10.233, 19.58], [4.337, 10.867, 17.765], [9.931, 9.212, 19.219], [2.789, 9.265, 21.825], [4.644, 5.956, 16.852], [6.067, 2.591, 15.536], [8.102, 9.622, 18.11], [9.431, 9.348, 23.64], [5.421, 4.367, 20.76], [1.377, 2.27, 23.302], [2.558, 2.228, 21.639], [5.208, 0.452, 15.96], [4.268, 6.305, 20.66], [0.764, 6.606, 16.158], [3.606, 4.047, 21.791], [8.163, 2.085, 21.791], [0.092, 0.698, 19.64], [7.346, 7.556, 18.405], [6.287, 5.421, 22.536], [5.437, 10.986, 20.768], [9.908, 5.934, 14.916], [9.243, 7.698, 21.754], [6.689, 8.411, 23.566], [5.414, 7.285, 22.615], [1.713, 10.909, 18.326], [9.357, 10.84, 21.5], [0.982, 4.22, 21.502], [1.458, 9.316, 23.455], [6.336, 2.624, 21.071], [4.07, 1.886, 19.986], [0.103, 7.591, 23.215], [1.2, 7.48, 21.516], [1.6, 2.523, 19.62], [3.608, 6.285, 18.698], [1.828, 5.713, 19.621], [1.369, 5.695, 23.524], [5.232, 4.028, 16.952], [9.404, 3.953, 18.05], [1.736, 4.991, 16.682], [8.162, 2.309, 17.117], [4.56, 8.044, 18.217], [8.196, 5.908, 21.756], [7.178, 5.149, 20.034], [0.231, 4.048, 19.585], [9.989, 6.742, 17.76], [0.538, 7.498, 19.449], [2.5, 5.841, 21.816], [-0.011, 4.053, 23.196], [7.208, 5.55, 16.616], [7.859, 9.208, 22.162], [9.373, 2.088, 23.483], [2.975, 9.339, 17.935], [9.681, 5.84, 20.058], [6.769, 3.357, 18.001], [6.856, 11.001, 22.159], [6.066, 7.458, 16.848], [9.393, 5.879, 23.536], [9.292, 0.905, 18.055], [4.873, 9.056, 21.378], [6.946, 7.573, 21.252], [2.374, 8.793, 19.849], [3.419, 7.431, 22.877], [3.784, 0.689, 22.063], [3.517, 2.84, 17.074], [4.556, 4.492, 18.891], [8.259, 5.663, 18.44], [7.934, 8.665, 16.284], [5.462, 9.004, 15.769], [0.165, 10.938, 23.089], [3.788, 9.056, 13.126], [1.213, 2.639, 14.96], [8.164, 5.756, 15.065], [9.978, 0.722, 14.414], [1.182, 3.282, 11.785], [2.472, 3.636, 15.722], [3.682, 5.895, 11.849], [2.422, 7.064, 14.856], [8.753, 4.477, 12.349], [4.163, 1.356, 14.478], [2.384, 8.764, 14.329], [3.052, 1.774, 18.485], [7.275, 8.994, 14.571], [9.031, 2.897, 15.452], [7.075, 0.571, 16.846], [6.892, 7.108, 14.467], [2.917, 9.656, 15.833], [5.094, 5.666, 12.926], [0.454, 8.77, 15.148], [8.782, 9.016, 13.53], [6.007, 7.915, 12.283], [1.888, 7.585, 17.726]]}, "run_times": ["melt and quench of 2 cells with the learned potential PET-MAD, 64 runs (166 atoms): 2,062 to 4,913 s each on 4 vCPUs (AMD EPYC, Intel Xeon).", "r²SCAN relaxation, 128 runs (166 atoms): 105 to 1,262 s each on 16 vCPUs (AMD EPYC, Intel Xeon).", "HSE06 single point, 4 runs (166 atoms): 441 to 734 s each on 16 vCPUs (AMD EPYC)."]}